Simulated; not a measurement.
{"formula": "NbNi14Cu", "space_group": "P4/mmm", "property": "Bader charges", "method": {"name": "r²SCAN, with Bader's analysis of the density", "program": "our DFT code", "known_error": "In our tests on over 100 crystals, our DFT code's and VASP's mean charges of an element differed by 0.01 e in the median, and by about 0.3 e at most, in perchlorates, where our DFT code's match a calculation with all the electrons."}, "notes": ["Sites are numbered by element in the order of the structure's list, and are given only where an element's atoms differ by 0.05 e or more.", "A Bader charge is not an oxidation state: in a salt it's usually smaller, and in an alloy it also counts how the atoms share the space.", "Our own script averages the atoms' charges, and gives any maximum of the density on a bond between two like atoms of a non-metal or metalloid to those atoms.", "Electrons between the atoms, as in an electride, count as an atom's unless the density has a maximum there.", "The remaining notes are on the crystal's structure and ground state.", "r²SCAN can give a metal moments that are too large, or that the real one lacks, and can choose the wrong order."], "caution": "The crystal's structure or ground state is in some doubt; see the notes after the results.", "values": {"mean_charges_e": {"Nb": 1.22, "Ni": -0.09, "Cu": 0.09}, "charges_of_unlike_sites_e": {"Ni1": 0.08, "Ni2": -0.04, "Ni3": -0.01, "Ni4": -0.21, "Ni5": -0.11}, "mean_basin_volumes_Å3": {"Nb": 11.9, "Ni": 10.9, "Cu": 10.6}}, "structure": {"cell": {"a": 4.994, "c": 7.041}, "sites": [["Nb", "1a", 0, 0, 0], ["Ni", "1b", 0, 0, 0.5], ["Ni", "1d", 0.5, 0.5, 0.5], ["Ni", "2e", 0, 0.5, 0.5], ["Ni", "2f", 0, 0.5, 0], ["Ni", "8r", 0.2526, 0.2526, 0.257], ["Cu", "1c", 0.5, 0.5, 0]], "relaxed_in": "r²SCAN", "starting_structure": "a calculated one from the Alexandria database"}, "ground_state": {"method": "r²SCAN", "program": "our DFT code", "energy_above_hull_meV_per_atom": 56, "magnetic_order": "ferromagnetic", "kind_of_order_is_decided_in_this_method": false}, "notes_on_the_results": {"notes": ["The remaining notes are on the crystal's structure and ground state.", "The magnetic order is undecided, since the lowest states are too close to rank with confidence."]}, "run_times": {"this_property": ["Our DFT code, r²SCAN single point with Bader charges (16 atoms, 1,176 k-points, spin-polarised): 3.4 min on 16 vCPUs (Intel Xeon)."]}}